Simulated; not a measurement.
{"material": "amorphous Hf₈₅W₁₅ oxide", "family": "optical oxide films and glasses", "design": {"base": "Hf", "second": "W", "second_percent": 15, "third": null, "third_percent": 0, "fourth": null, "fourth_percent": 0}, "nominal_atomic_percent": {"Hf": 26.98, "O": 68.25, "W": 4.76}, "method": "One cell of this glass, which learned potentials quenched from the melt and DFT then relaxed. One cell's values scatter about the glass's. Springs kept the hot anions from pairing. So fast a quench leaves more disorder than a real glass has, and the composition may really crystallise or unmix. VASP then calculated the cells in r²SCAN+rVV10 at one k-point, without spin. A cell counts as relaxed if no force is over 0.15 eV/Å. A learned potential proposes how the ions follow a strain or a field, and directions in which it slides are pinned. That can leave one cell's modulus a fifth too high. The moduli are Voigt's averages, an upper bound. Neighbours are counted within 1.32 times the cation's usual distance to its three nearest anions, and their means are over the cations. The mean bond length averages each kind of bond's median. The formation energy is from the elements' crystals and molecules, whose runs had their own cutoff and k-meshes, with no correction. The electrons' responses are plain r²SCAN's. The spectrum is of independent electrons on a finer mesh, with the empty bands raised by HSE06's shift. Tauc's line is fitted where α is 30,000 to 200,000 per cm, and no gap is given where it ends well below the cells' lowest transitions. The index is at 633 nm, from ε∞ in a finite field, with that spectrum's dispersion.", "check_against_measurements": {"summary": "Against measurements on dense films and bulk glasses of oxides and oxynitrides, this method's mean error, and its root-mean-square error in a change, were: density 1% low and 5% (45 cases); Young's modulus 18% low and 21% (29 cases); index 1% high and 3% (34 cases); dielectric constant κ 3% low and 37% (76 cases); Tauc gap 13% low and 23% (31 cases, and 1 with no value). Over amorphous materials of all sorts, they were 1% high and 2% for 50 bond lengths, and 1% high and 13% for 53 coordination numbers. No formation energy or thermal conductivity was compared.", "properties": {"density": {"bar": "met", "least_change_taken_as_resolved": "12%"}, "Young's modulus": {"bar": "missed, with an error in a change of 21% (23% among films), against a bar of 11% and 64% for predicting no change", "least_change_taken_as_resolved": "26%"}, "refractive index": {"bar": "missed, with an error in a change of 4.1% among films, against a bar of 3.5% and 19% for predicting no change", "least_change_taken_as_resolved": "7%"}, "dielectric constant κ": {"bar": "missed, with an error in a change of 37% (45% among films), against a bar of 15% and 90% for predicting no change", "least_change_taken_as_resolved": "57%"}, "Tauc gap": {"bar": "missed, with an error in a change of 23%, against a bar of 9% and 39% for predicting no change", "least_change_taken_as_resolved": "26%"}, "mean bond length": {"bar": "missed, with an error in a change of 2.7% among films, against a bar of 2% and 22% for predicting no change", "least_change_taken_as_resolved": "4%"}, "mean coordination number": {"bar": "missed, with an error in a change of 13% (15% among films), against a bar of 10% and 69% for predicting no change", "least_change_taken_as_resolved": "17%"}}}, "atoms_in_the_cell": {"Hf": 27, "O": 69, "W": 5}, "density_g_per_cm3": 8.511, "youngs_modulus_gpa": 118.886, "mean_coordination": 6.094, "mean_bond_length_angstrom": 2.062, "formation_energy_ev_per_atom": -3.39, "static_dielectric_constant": 15.808, "refractive_index": 2.055, "tauc_gap_ev": 4.198, "bulk_modulus_gpa": 99.771, "shear_modulus_gpa": 45.676, "electronic_dielectric_constant": 4.071, "hse06_gap_between_levels_at_gamma_ev": 4.05, "failures": [], "structure_from_the_learned_potential": {"cubic_cell_side_angstrom": 11.058, "positions_angstrom": {"Hf": [[0.965, 5.334, 3.054], [2.397, 10.292, 3.034], [6.713, 5.756, 4.471], [3.904, 1.51, 0.736], [0.541, 7.68, 5.247], [7.595, 2.492, 4.114], [1.756, 2.529, 3.819], [10.343, 2.315, 1.621], [10.009, 1.785, 7.052], [9.072, 5.474, 6.421], [5.304, 9.394, 10.231], [2.458, 7.675, 8.445], [4.414, 3.313, 6.649], [10.04, 10.906, 4.299], [6.375, 10.311, 2.408], [10.828, 9.589, 0.939], [8.651, 4.033, 9.229], [6.63, 7.144, 1.364], [6.23, 1.502, 8.534], [7.173, 2.137, 0.636], [1.047, 4.57, 7.253], [5.841, 6.672, 7.721], [8.788, 8.022, 3.597], [3.876, 6.249, 5.306], [5.097, 4.291, 10.266], [4.664, 4.231, 2.384], [4.628, 0.668, 5.017]], "O": [[0.246, 10.109, 2.852], [8.135, 6.734, 0.032], [8.282, 6.924, 5.324], [8.993, 1.476, 5.301], [8.176, 2.402, 8.11], [7.606, 0.776, 10.028], [5.494, 2.344, 1.864], [2.071, 6.426, 1.294], [1.834, 9.237, 4.793], [1.334, 8.73, 7.105], [7.792, 6.233, 2.815], [5.716, 1.626, 6.515], [8.492, 2.826, 2.351], [6.156, 3.852, 3.765], [3.76, 2.456, 4.863], [10.643, 0.589, 0.547], [10.033, 3.946, 7.493], [0.918, 2.453, 6.917], [3.708, 3.628, 0.527], [2.403, 1.305, 10.396], [6.433, 0.845, 4.037], [4.875, 6.023, 3.515], [5.407, 4.934, 6.094], [0.129, 7.831, 10.767], [4.751, 10.723, 0.836], [8.436, 10.092, 3.469], [1.834, 9.538, 0.999], [10.891, 1.626, 9.115], [2.192, 0.56, 4.715], [5.453, 2.052, 10.423], [0.659, 4.063, 4.614], [3.217, 8.396, 2.677], [6.727, 9.084, 0.58], [6.702, 8.393, 3.024], [4.688, 7.622, 0.69], [5.745, 7.213, 5.677], [2.873, 4.686, 6.387], [9.588, 8.162, 1.664], [0.075, 0.141, 6.058], [10.903, 1.524, 3.382], [5.338, 10.856, 8.935], [7.617, 0.484, 1.494], [10.048, 5.377, 9.916], [3.212, 8.572, 10.104], [1.567, 3.639, 9.075], [2.595, 1.209, 2.285], [9.337, 0.1, 8.115], [10.645, 6.762, 3.736], [10.071, 8.952, 5.021], [4.441, 10.453, 3.484], [0.79, 3.469, 2.024], [8.151, 4.234, 5.211], [10.973, 6.19, 6.489], [2.835, 4.229, 3.194], [2.069, 6.565, 4.428], [1.64, 0.018, 8.064], [3.776, 7.295, 7.078], [10.469, 5.537, 1.513], [5.646, 5.317, 0.983], [5.468, 3.419, 8.381], [1.518, 6.074, 8.549], [7.768, 5.563, 7.967], [9.54, 9.894, 10.367], [9.208, 2.519, 10.821], [3.339, 2.02, 7.89], [6.11, 8.183, 8.858], [7.135, 3.989, 10.465], [4.669, 5.833, 9.123], [3.651, 10.561, 6.44]], "W": [[9.935, 6.592, 0.212], [2.926, 7.936, 0.983], [9.428, 0.548, 9.872], [1.837, 10.464, 6.344], [1.798, 1.878, 8.803]]}}, "structure_relaxed_by_dft": {"cubic_cell_side_angstrom": 11.011, "positions_angstrom": {"Hf": [[0.958, 5.333, 3.052], [2.369, 10.258, 3.058], [6.733, 5.728, 4.391], [3.844, 1.506, 0.747], [0.536, 7.664, 5.264], [7.533, 2.46, 4.139], [1.769, 2.518, 3.896], [10.315, 2.329, 1.66], [9.979, 1.739, 7.035], [9.011, 5.431, 6.405], [5.243, 9.377, 10.197], [2.728, 7.331, 8.491], [4.408, 3.324, 6.589], [10.002, 10.852, 4.324], [6.356, 10.254, 2.432], [10.788, 9.566, 0.936], [8.613, 4.02, 9.203], [6.613, 7.106, 1.33], [6.18, 1.555, 8.506], [7.111, 2.186, 0.651], [1.015, 4.528, 7.084], [5.801, 6.628, 7.577], [8.786, 7.994, 3.55], [3.866, 6.207, 5.161], [4.983, 4.314, 10.188], [4.623, 4.24, 2.349], [4.595, 0.62, 5.039]], "O": [[0.229, 10.067, 2.849], [8.104, 6.693, 10.996], [8.3, 6.858, 5.247], [8.951, 1.439, 5.297], [8.134, 2.394, 8.074], [7.552, 0.845, 9.999], [5.425, 2.354, 1.852], [2.069, 6.363, 1.338], [1.79, 9.21, 4.777], [1.509, 8.608, 7.123], [7.808, 6.186, 2.736], [5.726, 1.658, 6.467], [8.449, 2.77, 2.384], [6.123, 3.836, 3.71], [3.772, 2.437, 4.831], [10.595, 0.619, 0.574], [9.987, 3.893, 7.433], [0.957, 2.392, 6.852], [3.638, 3.652, 0.532], [2.343, 1.341, 10.38], [6.395, 0.804, 4.033], [4.92, 6.051, 3.393], [5.403, 4.932, 6.005], [0.194, 7.796, 10.775], [4.674, 10.682, 0.825], [8.419, 10.075, 3.405], [1.842, 9.554, 1.009], [10.833, 1.656, 9.078], [2.248, 0.541, 4.783], [5.346, 2.1, 10.359], [0.652, 4.085, 4.696], [3.147, 8.351, 2.712], [6.678, 9.041, 0.578], [6.71, 8.33, 3.016], [4.642, 7.6, 0.742], [5.812, 7.188, 5.597], [2.883, 4.66, 6.302], [9.533, 8.123, 1.613], [0.091, 0.079, 6.091], [10.887, 1.521, 3.42], [5.362, 10.824, 8.894], [7.514, 0.497, 1.457], [10.034, 5.358, 9.839], [3.176, 8.529, 10.084], [1.592, 3.649, 8.964], [2.58, 1.238, 2.337], [9.266, 0.084, 8.107], [10.631, 6.787, 3.688], [9.996, 8.909, 5.029], [4.425, 10.386, 3.479], [0.825, 3.461, 2.104], [8.1, 4.187, 5.185], [10.88, 6.16, 6.439], [2.852, 4.265, 3.287], [2.038, 6.556, 4.411], [1.665, 0.012, 8.105], [3.817, 7.249, 6.878], [10.416, 5.482, 1.502], [5.613, 5.298, 0.902], [5.458, 3.526, 8.311], [1.426, 6.015, 8.41], [7.696, 5.552, 7.933], [9.479, 9.87, 10.348], [9.172, 2.557, 10.809], [3.412, 1.999, 7.895], [5.946, 8.081, 8.829], [7.049, 3.965, 10.368], [4.36, 5.887, 9.018], [3.697, 10.419, 6.462]], "W": [[9.913, 6.561, 0.197], [2.881, 7.914, 1.005], [9.373, 0.574, 9.85], [1.873, 10.334, 6.423], [1.815, 1.888, 8.745]]}}, "run_times": ["melt and quench on the learned potential PET-MAD-S 1.6 (with VASP's single points, to correct its pressure), 6 runs (97 to 101 atoms): 4,442 to 6,595 s each on 4 vCPUs (AMD EPYC, Intel Xeon).", "r²SCAN+rVV10 relaxation in VASP, 6 runs (97 to 101 atoms): 646 to 2,036 s each on 16 vCPUs (AMD EPYC, Intel Xeon).", "r²SCAN response to a field in VASP, 4 runs (97 to 101 atoms): 2,336 to 4,129 s each on 16 vCPUs (AMD EPYC, Intel Xeon).", "r²SCAN+rVV10 force constants in VASP, 4 runs (97 to 101 atoms): 728 to 1,159 s each on 16 vCPUs (AMD EPYC, Intel Xeon).", "r²SCAN+rVV10 elastic constants in VASP, 6 runs (97 to 101 atoms): 962 to 2,688 s each on 16 vCPUs (AMD EPYC, Intel Xeon).", "HSE06 levels in VASP, 4 runs (97 to 101 atoms): 295 to 502 s each on 16 vCPUs (AMD EPYC).", "r²SCAN optical spectrum in VASP, 4 runs (97 to 101 atoms): 484 to 925 s each on 16 vCPUs (AMD EPYC, Intel Xeon)."]}